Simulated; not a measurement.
{"formula": "TaNb2Zn", "space_group": "P4mm", "property": "plasma frequency and Fermi velocity", "method": {"name": "r²SCAN", "program": "The DFT code and BoltzTraP2 26.3.1", "known_error": "In our tests on 28 metals, its plasma frequencies missed the measured ones by 13% in the median and were mostly too high, most of all in the magnets Fe and FeSn, at 1.7 and 2.6 times the measured."}, "notes": ["BoltzTraP2 interpolated the bands from 288 irreducible k-points. The sums over the Fermi surface are at 300 K, without spin–orbit coupling. The plasma frequency is Drude's, unscreened. All electrons are taken to have one mean free path λ, which isn't calculated. Correlations that make electrons heavier are left out."], "values": {"plasma_frequency_eV": 4.88, "rms_fermi_velocity_1e5_m_per_s": 4.28, "resistivity_times_mean_free_path_1e-16_ohm_m2": 9.54, "lowest_plasma_frequency_eV": 4.75, "highest_plasma_frequency_eV": 4.95, "resistivity_times_mean_free_path_along_best_axis_1e-16_ohm_m2": 9.05, "resistivity_times_mean_free_path_along_worst_axis_1e-16_ohm_m2": 10.7}, "structure": {"cell": {"a": 3.36, "c": 6.018}, "sites": [["Ta", "1a", 0, 0, 0], ["Nb", "1a", 0, 0, 0.4937], ["Nb", "1b", 0.5, 0.5, 0.7463], ["Zn", "1b", 0.5, 0.5, 0.2451]], "relaxed_in": "r²SCAN", "starting_structure": "a calculated one from the Alexandria database"}, "ground_state": {"method": "r²SCAN", "program": "dft", "energy_above_hull_meV_per_atom": 70, "magnetic_order": "none"}, "notes_on_the_results": {"notes": ["The plasma frequency is 4.95 eV in the ab plane and 4.75 along c, with a root mean square of 4.88. On their own k-mesh, these sums have 0.85 states per eV and atom at the Fermi level.", "The resistivity times λ is 9.05 × 10⁻¹⁶ Ω m² in the ab plane and 10.7 along c, with a harmonic mean of 9.54."]}, "run_times": {"this_property": ["r²SCAN single point with band energies, 3 runs (4 atoms, 640 k-points): from 8 s (bands at 108 k-points) to 20 s (bands at 320 k-points) on 4 vCPUs (Intel Xeon), summing to 39 s.", "BoltzTraP2, band interpolation and Boltzmann transport, 2 runs (4 atoms, 4 bands): 5 s (108 irreducible k-points) and 6 s (288 irreducible k-points) on 4 vCPUs (Intel Xeon).", "Together these used 3.3 vCPU-minutes."]}}